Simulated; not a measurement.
{"formula": "AlAmTaO5", "space_group": "C2/c", "property": "relaxed structure and formation energy", "method": {"name": "r²SCAN", "program": "dft", "known_error": "On compounds of Pa to Cm in our tests, with or without rVV10, it missed over 50 measured formation enthalpies by 0.07 to 0.08 eV per atom and 147 volumes by 2.2% on average."}, "notes": ["DFT took every step of the relaxation. No distortion of lower symmetry was looked for, except any that an order of spins or orbitals brings, so the crystal may be unstable against one.", "The values with spin–orbit coupling rest on a further run, with no atom moved and the spins started along c. All the others leave it out. With Pa to Cm we haven't tested the coupling's effect on the formation energy against measurement, and it can differ much between functionals and between programs.", "The hull is built from a list of measured and predicted phases of these elements, in the same method. Most of those were relaxed by a learned potential and then loosely by DFT, which in a few left the potential's cell as it was.", "In our tests the cohesive energies of 22 transition metals missed by 0.4 eV per atom on average, and a compound carries its elements' errors in proportion.", "In our tests the cohesive energies of Th to Cm missed by up to 1 eV per atom.", "The density takes Am's mass number as 243.", "A label such as O1 counts that element's sites, in the structure's order.", "Our list of phases has no other structure of this formula, so none was compared.", "Nearly all the compounds of Am from which the hull is built are copies of like elements' compounds, so a missing competing phase is likelier than usual.", "A partly filled 5f shell has several states in r²SCAN, and a calculation can end in one that is up to 0.1 eV per atom above the lowest, with another gap and another ranking of the magnetic orders. In our tests against measurement, r²SCAN bound trivalent americium too weakly, by about 0.8 eV for each Am atom, and tetravalent by 0.4. So it can make americium divalent where it really isn't.", "The moments on americium are the spins alone, without the orbital moment. In trivalent americium, the usual kind, the orbital moment cancels the spin, so americium may really have no moment.", "Americium has no stable isotope, so this crystal is radioactive.", "With spin–orbit coupling a gap in r²SCAN is usually too narrow, so it needn't be nearer the real one than the gap without.", "r²SCAN can choose the wrong magnetic order, or give one to a crystal that really has none."], "structure": {"cell": {"a": 6.913, "b": 9.117, "c": 7.454, "beta": 114.91}, "sites": [["Al", "4e", 0, 0.3156, 0.25], ["Am", "4e", 0, 0.6697, 0.25], ["Ta", "4a", 0, 0, 0], ["O", "4e", 0, 0.9372, 0.25], ["O", "8f", 0.0917, 0.2066, 0.1048], ["O", "8f", 0.197, 0.438, 0.4049]], "relaxed_in": "r²SCAN", "before_relaxation": {"source": "a guess, made by putting other elements into another crystal's structure, with its cell estimated from like compounds, by learned potentials and a fit to DFT's volumes", "space_group": "C2/c", "cell": {"a": 6.861, "b": 9.063, "c": 7.457, "beta": 114.52}, "sites": [["Al", "4e", 0, 0.3158, 0.25], ["Am", "4e", 0, 0.6696, 0.25], ["Ta", "4a", 0, 0, 0], ["O", "4e", 0, 0.9363, 0.25], ["O", "8f", 0.0944, 0.2064, 0.106], ["O", "8f", 0.1952, 0.4381, 0.4079]]}}, "values": {"formation_energy_eV_per_atom": -3.202, "energy_above_hull_meV_per_atom": 15, "cohesive_energy_eV_per_atom": 6.71, "band_gap_eV": 0.43, "gap_is_direct": true, "least_direct_gap_eV": 0.43, "density_g_per_cm3": 8.28, "volume_Å3_per_atom": 13.31, "magnetic_order": "antiferromagnetic", "kind_of_order_is_decided_in_this_method": true, "net_moment_μB_per_formula_unit": 0.0, "formation_energy_with_spin_orbit_eV_per_atom": -3.183, "band_gap_with_spin_orbit_eV": 0.0, "dimensions_of_bonding": 3, "is_polar": false, "nearest_neighbours_Å": {"Al–O": 1.76, "Ta–O": 1.95, "Am–O": 2.44}, "neighbours": {"Al": "4 O (2 at 1.76 and 2 at 1.77 Å) [AlO₄ tetrahedron, angles 101 to 112°]", "Am": "7 O at 2.44 to 2.69 Å", "Ta": "6 O (2 at 1.95, 2 at 1.99 and 2 at 2.04 Å) [TaO₆ octahedron]", "O1": "2 Ta at 1.95 Å (146° apart) and 1 Am at 2.44 Å", "O2": "1 Al at 1.77 Å, 1 Ta at 2.04 Å (Al–O–Ta 128°) and 2 Am at 2.58 and 2.69 Å", "O3": "1 Al at 1.76 Å, 1 Ta at 1.99 Å (Al–O–Ta 145°) and 1 Am at 2.52 Å"}, "shortest_distances_of_other_pairs_Å": {"Al–Am": 3.23, "Al–Ta": 3.43, "Am–Ta": 3.52, "Ta–Ta": 3.73}, "lowest_mixture_of_other_formulas": [{"formula": "AlAm2TaO6", "space_group": "I4/m", "share_of_atoms": 0.417, "formation_energy_eV_per_atom": -3.181, "structure_is_by_analogy": true}, {"formula": "AmTa2O6", "space_group": "Pnma", "share_of_atoms": 0.375, "formation_energy_eV_per_atom": -3.206, "structure_is_by_analogy": true}, {"formula": "Al2O3", "space_group": "R-3c", "share_of_atoms": 0.208, "formation_energy_eV_per_atom": -3.308, "structure_is_from": "the Materials Project"}], "energy_above_that_mixture_meV_per_atom": 15}, "notes_on_the_results": {"notes": ["Through its 4 O, Al shares an edge with 1 Am, and corners with 4 Am and 4 Ta. Through its 7 O, Am shares edges with 1 Al, 2 Am and 4 Ta, and corners with 4 Al. Through its 6 O, Ta shares edges with 4 Am, and corners with 4 Al and 2 Ta (Ta–O–Ta 146°).", "The formation energy is relative to fcc Al, distorted double hcp Am (antiferromagnetic in r²SCAN, unlike the real metal), bcc Ta and O₂ molecules.", "The relaxed crystal is itself among the listed phases, one built by analogy with a form of CaAlTaO₅.", "The band gap is direct, at Γ. r²SCAN puts the filled 5f levels of americium too high and the empty ones too low, so the real gap may be much wider than r²SCAN's, as it was by 1.5 to 2 eV in our tests of three dioxides.", "With spin–orbit coupling any gap is at most 0.03 eV."]}, "run_times": {"relaxation_and_ground_state": ["r²SCAN single point, 7 runs (16 atoms, spin-polarised): from 23 s (63 k-points, light settings) to 56 s (72 k-points, light settings) on 4 vCPUs, summing to 4.5 min.", "r²SCAN single point, 11 runs (spin-polarised): from 8 s (32 atoms, 36 k-points, light settings) to 65 s (16 atoms, 175 k-points) on 16 vCPUs, summing to 4.7 min.", "r²SCAN relaxation (16 atoms, 100 k-points, spin-polarised, 7 steps): 2.2 min on 16 vCPUs (Intel Xeon).", "r²SCAN single point with band energies, 3 runs (16 atoms, spin-polarised): from 42 s (63 k-points, bands at 11 k-points) to 75 s (175 k-points, bands at 16 k-points) on 16 vCPUs, summing to 2.8 min.", "r²SCAN+SOC single point with band energies (16 atoms, 63 k-points, bands at 11 k-points): 3.6 min on 16 vCPUs (Intel Xeon).", "Together these used 3.8 vCPU-hours."]}}